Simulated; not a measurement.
{"molecule": "BMe(NMe3)", "what": "The cross section and rate for the ionisation of methyl(trimethylamine)boron by electrons, with its polarisability, in the gas", "formula": "C4H12BN", "ligands": {"Me": "methyl", "NMe3": "trimethylamine"}, "about": "Each species is calculated as one molecule in vacuum, in its lowest form found. Molecules are chosen to fill series, and some have never been made.", "series": ["The ions of MMe(NMe3), in the gas", "The ions of B(NMe3)X, in the gas", "The ions of BMeL (L neutral), in the gas", "The ions of BMeₙ(NMe3), in the gas"], "method": {"structure": "The lowest form found of the neutral, a singlet, from starts that the learned potential OrbMol-v2 proposed. It was relaxed in ωB97X-D3(BJ), in PySCF.", "cross_section": "The binary-encounter-Bethe (BEB) model of Kim and Rudd (Phys. Rev. A 50, 3954), a formula with no fitted constant, on the binding and kinetic energies of Hartree–Fock orbitals from PySCF 2.15.1. Those are in def2-TZVP. The level with the largest share (100%) of the orbital that ωB97X-D3(BJ)'s ion lacks is moved to ωB97M-V's vertical ionisation energy, as is any that lies above that, and the others keep Hartree–Fock's energies, which are often too deep. The rates depend strongly on those levels, so they're rougher than the peak. It's the total over all the ions that a collision gives, but leaves out excitation followed by autoionisation. Orbitals of like energies are listed together.", "on_G₀W₀'s_levels": "The same sum, on ωB97X-D3(BJ)'s orbitals in that basis, with their binding energies from PySCF's G₀W₀ (density-fitted, by analytic continuation), and with no level moved. Each estimates a band of the photoelectron spectrum, without spin–orbit coupling, though beyond about 20 eV a real band often breaks up into satellites. Levels that DFT puts deeper than 40 eV only keep DFT's energies, and are marked so. A level's make-up is Löwdin's, in the free atoms' orbitals.", "dipole_and_polarisability": "ωB97M-V without its VV10 term, in PySCF, with all electrons in x2c-TZVPPall and diffuse functions. The polarisability is the electronic part alone, from the dipole in small static fields."}, "checks_against_measurements": ["On 13 measured peak cross sections of main-group molecules (etchants, CO2 and halides of Si, Ga, Ge and Sn), BEB on Hartree–Fock's levels is off by a mean of 1.54 Å² (20.6%), and it misses the limits that were set beforehand (20% in values, 50% in their differences, and 85% of those with the right sign). Its mean signed error is -9.8%, and its largest is 3.71 Å². Its differences between related molecules are 38% off, and 10 of the 11 that are clearly not zero have the right sign. On those 13, BEB on G₀W₀'s levels is off by 22.7%, and misses the limits too. On 7 more (alcohols, oxides of nitrogen and C2H2), which are too few to judge, the two are off by 12.5% and 20.6%, or 16.1% and 19.5% with a rough value for SiMe4.", "The rates, and the cross sections away from the peak, aren't checked.", "On 240 measured photoelectron bands up to 20 eV, of 50 small closed-shell molecules with no metal (matched in order), G₀W₀ is off by a mean of 0.24 eV (1.6%) and at most 1.0 eV, which passes the limit of 3% that was set beforehand. On 58 measured first bands of closed shells, many with heavy atoms, G₀W₀ is off by a mean of 0.15 eV (1.3%) and at most 0.5 eV, which passes the limit of 3% that was set beforehand. Radicals' aren't checked.", "On 16 measured polarisabilities (of hydrides, halides, three metallocenes and OsO4), ωB97M-V is off by a mean of 0.31 Å³ (3.6%), which passes the limit of 6% that was set beforehand, as do its trends. It had no case like this one, so this counts as unchecked."], "vertical_ionisation_energy_eV": {"ωB97M-V": 5.86, "PBE0-D3(BJ)": 5.59, "r²SCAN-D4": 5.52, "B2GP-PLYP-D3(BJ)": 5.65, "CCSD(T)": 5.88}, "Hartree–Fock_orbitals_[binding_eV,kinetic_eV,electrons]": [[6.1, 23.6, 2, "moved to the ionisation energy"], [12.0, 38.0, 2], [14.1, 27.3, 4], [14.7, 34.1, 4], [15.1, 30.3, 4], [15.9, 28.7, 2], [16.2, 27.0, 2], [18.3, 31.3, 4], [19.6, 29.6, 2], [23.4, 38.1, 2], [25.1, 33.3, 2], [26.9, 36.7, 4], [35.1, 46.6, 2], [206.0, 297.0, 2], [306.2, 435.9, 8], [425.6, 602.0, 2]], "BEB_cross_section_Å²": {"8 eV": 1.24, "10 eV": 2.22, "12 eV": 2.95, "15 eV": 4.1, "20 eV": 7.23, "30 eV": 12.0, "50 eV": 15.9, "70 eV": 16.5, "100 eV": 15.9, "200 eV": 12.3, "500 eV": 7.14, "1000 eV": 4.31}, "its_peak": {"eV": 70, "Å²": 16.5}, "BEB_rate_coefficient_for_Maxwellian_electrons_m³_per_s": {"kT = 2 eV": {"value": 2.6e-15, "with_the_methods'_highest_and_lowest_ionisation_energies": [2.6e-15, 3.4e-15]}, "kT = 3 eV": {"value": 9.9e-15, "with_the_methods'_highest_and_lowest_ionisation_energies": [9.8e-15, 1.2e-14]}, "kT = 5 eV": {"value": 3.6e-14, "with_the_methods'_highest_and_lowest_ionisation_energies": [3.6e-14, 4.1e-14]}, "kT = 10 eV": {"value": 1.4e-13, "with_the_methods'_highest_and_lowest_ionisation_energies": [1.4e-13, 1.5e-13]}}, "on_G₀W₀'s_levels": {"G₀W₀_levels_[binding_eV,kinetic_eV,electrons,make-up]": [[5.9, 24.9, 2, "51% B 2p, 33% B 2s"], [11.1, 38.9, 2, "41% C 2p, 25% N 2p"], [13.4, 28.1, 4, "56% C 2p, 36% H 1s"], [13.8, 33.9, 4, "52% C 2p, 30% H 1s"], [14.2, 31.3, 4, "54% C 2p, 33% H 1s"], [15.0, 29.5, 2, "58% C 2p, 33% H 1s"], [15.3, 27.4, 2, "61% C 2p, 35% H 1s"], [17.0, 32.3, 4, "48% C 2p, 22% H 1s"], [17.9, 29.8, 2, "39% C 2p, 29% N 2p"], [21.0, 39.0, 2, "36% H 1s, 26% C 2s"], [22.0, 34.0, 2, "48% C 2s, 33% H 1s"], [23.9, 37.8, 4, "46% C 2s, 29% H 1s"], [30.1, 47.4, 2, "44% N 2s, 23% C 2s"], [185.7, 296.5, 2, "100% B 1s", "DFT's"], [280.2, 435.5, 8, "99% C 1s", "DFT's"], [394.4, 601.4, 2, "100% N 1s", "DFT's"]], "BEB_cross_section_Å²": {"8 eV": 1.18, "10 eV": 2.12, "12 eV": 2.92, "15 eV": 4.41, "20 eV": 8.08, "30 eV": 13.4, "50 eV": 17.5, "70 eV": 18.1, "100 eV": 17.3, "200 eV": 13.4, "500 eV": 7.71, "1000 eV": 4.64}, "its_peak": {"eV": 68, "Å²": 18.1}, "BEB_rate_coefficient_for_Maxwellian_electrons_m³_per_s": {"kT = 2 eV": 2.6e-15, "kT = 3 eV": 1e-14, "kT = 5 eV": 3.9e-14, "kT = 10 eV": 1.5e-13}, "agreement": "Its first level, at 5.87 eV, is within 1% of ωB97M-V's vertical ionisation energy. Its peak is 10% above that on Hartree–Fock's levels, and its rate at kT = 3 eV is 1% above theirs."}, "in_ωB97M-V": {"dipole_moment_D": 5.76, "mean_polarisability_Å³": 14.0}, "atoms_in_ωB97X-D3(BJ)_Å": "B 0.000 0.000 0.000; C -0.736 -1.411 0.003; H -1.840 -1.463 -0.076; H -0.303 -2.070 -0.764; H -0.457 -1.871 0.975; C -2.086 1.396 -0.323; N -1.089 1.096 0.727; C -0.335 2.329 1.051; C -1.735 0.582 1.953; H -2.738 0.528 -0.475; H -1.542 1.607 -1.257; H -2.690 2.272 -0.038; H -1.019 3.094 1.460; H 0.447 2.082 1.779; H 0.158 2.680 0.138; H -2.368 -0.279 1.709; H -2.348 1.366 2.426; H -0.950 0.264 2.655", "run_times": ["ωB97X-D3(BJ) relaxations of a neutral species, with its vibrations, and its single points in four functionals and with spin–orbit coupling, and its ions at that structure, its Hartree–Fock orbitals and its dipole in small fields, in PySCF (18 atoms): 363 s on 8 vCPUs (AMD EPYC).", "ωB97X-D3(BJ) single points of a neutral and its cation, with the neutral's Hartree–Fock orbitals and G0W0 levels, in PySCF (18 atoms): 65 s on 4 vCPUs (AMD EPYC)."]}